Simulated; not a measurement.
{"film": "amorphous SnO₂", "guest": "Co", "charge": "+3", "method": "Plane-wave PAW DFT in our DFT code, at Γ, in fixed periodic cells with one added atom of the guest. Many starts were proposed by a learned potential, and r²SCAN found every structure here, with a cutoff of 330 eV, coarse grids and a held total spin. Energies are single points at those structures, with a free spin and the program's search for lower electronic states, in r²SCAN, r²SCAN+rVV10 and PBEsol at 570 eV, and in HSE06 and DD-PBE0 at 510 eV. (The cutoffs are smooth, and the program's warnings quote their upper ends, 10% higher.) Another method may prefer another site, spin or path than r²SCAN's. DD-PBE0 is PBE0 with 1/ε∞ of exact exchange, here 0.23. A full shell with a wide gap was tested for a magnetic state only in r²SCAN. There is no spin–orbit coupling, and no thermal or zero-point term. A cell's highest filled and lowest empty Kohn–Sham levels are given where they lie at the guest, shifted for its images, which can put them outside the gap.", "cells": "The film is modelled by 6 periodic cells, with no surface, which were chosen from 8 for a low energy and a wide gap. First the learned potential PET-MAD-S 1.6 quenched them from the melt at a median rate of about 60 K/ps, with springs to keep hot anions from pairing. r²SCAN, in an earlier build of our DFT code, then aged each by keeping whichever of over 100 local disturbances lowered it, and r²SCAN+rVV10 relaxed it to zero stress. This record uses 2 of them.", "check_against_measurements": "This film and charge haven't been checked. In the method's main check, which it missed, singly charged ions' barriers in SiO₂ and As₂Se₃ were about a quarter too low. Six looser comparisons were from 56% too low to 31% too high, and four disputed or doubtful measurements were missed by factors of 2 to 9.", "known_errors": "Cells' barriers scatter by a median 21% of their mean. A missed chain leaves a barrier too high, and a missed site too low. Searched twice as hard from another seed, 11 barriers under 2.8 eV moved by a mean of 7% (37% at worst). Higher ones are usually too high: 11 moved by a mean of 12% (39% at worst), mostly downwards. The RPA, at r²SCAN's structures, differed from 113 full shells' barriers by a mean of 4%, and VASP's r²SCAN from 14 barriers by 1%. In cells four times as large, 9 barriers at charge +1 moved by a mean of 1.4%, and 3 other saddles weren't found again. Real films have rarer and deeper traps, and other defects, than a few small cells do.", "film_alone": {"atoms_in_a_cell": {"O": 70, "Sn": 35}, "density_g_per_cm3": 6.86, "r²SCAN_permittivity_at_Γ_as_a_median_of_three_cells": {"static": 14.66, "optical": 4.26}, "gap_at_Γ_eV": {"r²SCAN": 1.22, "r²SCAN+rVV10": 1.19, "PBEsol": 0.62, "HSE06": 2.26, "DD-PBE0": 2.8}}, "definitions": "A cell's barrier is the highest top on the lowest chain of hops found that takes the guest from its lowest site to a site at least 10 Å away, and counts from the lowest site. The search, in r²SCAN, pulled the guest from the low sites in many directions, ran elastic bands between some of them, converged the saddles that mattered, and relaxed to both sides of each. The other methods were run only at the first site and r²SCAN's one or two highest tops, so they can miss their own highest. It's that atom's own barrier, with no field and no other defect. The charge is the whole cell's, and the barrier has no correction for its images. The film's strain energy is that of its atoms as they stand, with the guest taken away, over the untouched film. Its lasting change compares the last site with the first, each emptied and relaxed. Two of the film's atoms count as bonded up to 0.33 Å over their covalent radii's sum, unless both are Si, Ge, B or P and they share two or more N, O or C neighbours. A bond is listed as broken or made only if their distance also changes by over 0.5 Å, and a metal's contacts with metals, Si or Ge aren't listed.", "this_charge's_mean_energy_over_the_stablest_at_mid-gap_eV": {"r²SCAN": 0.0, "HSE06": 0.0}, "methods_spread_percent_of_r²SCAN's": 6, "methods_agree_on_the_cells'_order": false, "rates": {"about": "log₁₀ of the rate a second of such a move, from each method's mean barrier, with an assumed prefactor of 10¹³ a second, no field, and the film and the charge unchanged. An error of 0.2 eV is 1.5 powers of ten at 400 °C.", "100 °C": {"r²SCAN": -24.1, "r²SCAN+rVV10": -24.1, "PBEsol": -21.8, "HSE06": -23.9, "DD-PBE0": -23.9, "r²SCAN's_slowest_and_fastest_cells": [-24.5, -23.7]}, "400 °C": {"r²SCAN": -7.6, "r²SCAN+rVV10": -7.6, "PBEsol": -6.3, "HSE06": -7.4, "DD-PBE0": -7.4, "r²SCAN's_slowest_and_fastest_cells": [-7.8, -7.4]}}, "by_cell": {"cell 1": {"search": "13 paths that a learned potential proposed, 553 pulls and 21 bands met 298 sites and 77 converged saddles, in 25,098 force calls, of which the last 4,183 gained little or nothing. It had gone on from a lower site that was found after it first ended.", "r²SCAN": {"lowest_site": {"film's_bonds_changed": {"broken": {"Sn–O": 3}, "made": {"Sn–O": 2}}, "neighbours_Å": "O 1.80, O 1.86, O 1.91, O 1.94, O 1.99", "guest's_Bader_charge_e": 1.54, "cell's_moment_μB": 2.0, "guest's_Hirshfeld_moment_μB": 1.77, "highest_filled_level": {"over_the_film's_valence_edge_eV": -0.53, "share_on_the_guest": 0.53}, "film's_strain_energy_eV": 3.71}, "highest_top": {"distance_from_the_lowest_site_Å": 7.1, "film's_bonds_changed_since_then": {"broken": {"Sn–O": 9}, "made": {"Sn–O": 5}}, "neighbours_Å": "O 1.79, O 1.84, O 1.85, O 1.85", "guest's_Bader_charge_e": 1.47, "cell's_moment_μB": 2.0, "guest's_Hirshfeld_moment_μB": 1.76, "highest_filled_level": {"over_the_film's_valence_edge_eV": -0.28, "share_on_the_guest": 0.56}, "film's_strain_energy_eV": 5.56}, "hops": [{"top_eV": 1.83, "top_is": "the highest point of a pull or a band, as no saddle converged", "neighbours_at_the_top_Å": "O 1.72, O 1.92, O 1.99, O 2.01", "next_site_eV": 0.63, "guest_moves_Å": 2.8, "film's_largest_move_Å": 1.4, "lesser_sites_passed": 2}, {"top_eV": 1.47, "top_is": "the highest point of a pull or a band, as no saddle converged", "neighbours_at_the_top_Å": "O 1.76, O 1.92, O 1.96, O 1.99, O 2.14, O 2.51", "next_site_eV": 0.32, "neighbours_there_Å": "O 1.73, O 1.95, O 1.96, O 1.98, O 2.05", "guest_moves_Å": 0.8, "film's_largest_move_Å": 1.1}, {"top_eV": 2.23, "neighbours_at_the_top_Å": "O 1.70, O 1.89, O 1.98, O 2.00, O 2.37", "next_site_eV": 1.49, "neighbours_there_Å": "O 1.88, O 1.88, O 1.90, O 1.92, O 1.92", "guest_moves_Å": 3.0, "film's_largest_move_Å": 1.5, "lesser_sites_passed": 3}, {"top_eV": 2.78, "neighbours_at_the_top_Å": "O 1.79, O 1.84, O 1.85, O 1.85", "next_site_eV": 1.88, "neighbours_there_Å": "O 1.81, O 1.83, O 1.99, O 2.02, O 2.04, O 2.47", "guest_moves_Å": 3.2, "film's_largest_move_Å": 1.1, "lesser_sites_passed": 4}, {"top_eV": 2.11, "neighbours_at_the_top_Å": "O 1.70, O 1.92, O 1.98, O 2.23", "next_site_eV": 0.95, "neighbours_there_Å": "O 1.76, O 1.84, O 1.94, O 1.97, O 2.13", "guest_moves_Å": 3.1, "film's_largest_move_Å": 0.9, "lesser_sites_passed": 2}, {"top_eV": 2.15, "top_is": "the highest point of a pull or a band, as no saddle converged", "neighbours_at_the_top_Å": "O 1.84, O 1.88, O 1.92, O 2.00, O 2.05", "next_site_eV": 1.69, "neighbours_there_Å": "O 1.81, O 1.94, O 1.99, O 2.02, O 2.14, O 2.19", "guest_moves_Å": 0.9, "film's_largest_move_Å": 0.9}], "film's_bonds_changed_at_the_end": {"broken": {"Sn–O": 6}, "made": {"Sn–O": 4}}, "lasting_change_in_the_film_eV": -0.11}}}, "doubts": ["Some of these results are doubtful; see the notes after them."], "notes_on_the_results": {"doubts": ["In cell 2 the guest leaves the film damaged, so a lower way probably exists, which may be a collective one."]}, "run_times": ["further relaxations at one charge, in r²SCAN at the searches' cutoff, in our DFT code, 2 runs (106 atoms): 182 to 202 s each on one H100.", "a stretch of the search for hops, in r²SCAN at the searches' cutoff, in our DFT code, 7 runs (106 atoms): 866 to 2,706 s each on one H100.", "searches for saddles and their ends with a learned potential, and not DFT, 6 runs (106 atoms): 524 to 726 s each on one shared H100.", "saddles from proposed paths, in r²SCAN at the searches' cutoff, in our DFT code, 3 runs (106 atoms): 284 to 720 s each on one H100.", "bands that could complete a lower chain, in r²SCAN at the searches' cutoff, in our DFT code, 4 runs (106 atoms): 38 to 127 s each on one H100.", "relaxations of the film with the guest taken out, in r²SCAN at the searches' cutoff, in our DFT code, 3 runs (105 atoms): 165 to 402 s each on 4 vCPUs (AMD EPYC 9755).", "single points in r²SCAN, with the search for lower states, in our DFT code, 8 runs (105 to 106 atoms): 49 to 1,765 s each on 8 vCPUs (AMD EPYC 9755, Intel Xeon 6975P-C).", "single points in r²SCAN, then r²SCAN+rVV10, then PBEsol, with the search for lower states, in our DFT code, 4 runs (106 atoms): 304 to 800 s each on 8 vCPUs (AMD EPYC 9755).", "single points in HSE06, then DD-PBE0, with the search for lower states, in our DFT code, 4 runs (106 atoms): 35 to 62 s each on one H100."]}